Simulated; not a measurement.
{"formula": "GdI3", "space_group": "R-3", "property": "relaxed structure and formation energy", "method": {"name": "r²SCAN+rVV10", "program": "our DFT code", "known_error": "On layered crystals in our tests, it missed measured formation enthalpies by 0.08 eV per atom and volumes by 1.9% on average. Its competing phases and elements may have used any of our builds. Put on one zero, their energies agreed within 0.13 meV per atom in nine of ten, but about one magnetic run in fifty ended in another state."}, "notes": ["A learned potential took the relaxation's first steps, and DFT finished it. No distortion of lower symmetry was looked for, except any that an order of spins or orbitals brings, so the crystal may be unstable against one.", "The values with spin–orbit coupling rest on a further run, with no atom moved and the spins started along c. All the others leave it out. In our tests on six compounds, our DFT code and VASP differed by 0.01 eV per atom on average in the coupling's effect on the formation energy.", "The hull is built from a list of measured and predicted phases of these elements, in the same method. Most of those were relaxed by a learned potential and then loosely by DFT, which in a few left the potential's cell as it was.", "The gap of a halide in r²SCAN+rVV10 is typically 25 to 35% too narrow, by our tests.", "With spin–orbit coupling a gap in r²SCAN+rVV10 is usually too narrow, so it needn't be nearer the real one than the gap without.", "r²SCAN+rVV10 can choose the wrong magnetic order, or give one to a crystal that really has none."], "caution": "Some of these results are doubtful; see the notes after them.", "structure": {"cell": {"a": 7.559, "c": 20.842}, "sites": [["Gd", "6c", 0, 0, 0.1663], ["I", "18f", 0.0009, 0.3419, 0.4153]], "relaxed_in": "r²SCAN+rVV10", "before_relaxation": {"source": "a calculated one, made by putting other elements into a structure from the Materials Project or the Crystallography Open Database and relaxing it with the learned potential PET-OMat", "space_group": "R-3", "cell": {"a": 7.784, "c": 22.222}, "sites": [["Gd", "6c", 0, 0, 0.1665], ["I", "18f", 0.0004, 0.3584, 0.4196]]}}, "values": {"formation_energy_eV_per_atom": -1.594, "energy_above_hull_meV_per_atom": 0, "cohesive_energy_eV_per_atom": 3.76, "band_gap_eV": 2.54, "gap_is_direct": false, "least_direct_gap_eV": 2.56, "density_g_per_cm3": 5.2, "volume_Å3_per_atom": 42.97, "magnetic_order": "antiferromagnetic", "kind_of_order_is_decided_in_this_method": true, "net_moment_μB_per_formula_unit": 0.0, "formation_energy_with_spin_orbit_eV_per_atom": -1.577, "band_gap_with_spin_orbit_eV": 2.06, "dimensions_of_bonding": 2, "is_polar": false, "nearest_neighbours_Å": {"Gd–I": 3.05}, "neighbours": {"Gd": "6 I at 3.05 Å [GdI₆ octahedron]", "I": "2 Gd at 3.05 Å (91° apart)"}, "lowest_mixture_of_other_formulas": [{"formula": "Gd2I5", "space_group": "P2_1/m", "share_of_atoms": 0.583, "formation_energy_eV_per_atom": -1.558, "structure_is_by_analogy": true}, {"formula": "GdI4", "space_group": "C2/m", "share_of_atoms": 0.417, "formation_energy_eV_per_atom": -1.204, "structure_is_from": "OQMD"}], "energy_above_that_mixture_meV_per_atom": -183}, "measured": ["Measured on GdI3 (BiI3 type, R-3): density 5.22 g/cm³ (doped with 2% Ce).", "Measured on GdI3 (R-3): density 5.2 g/cm³ (single crystal, Ce-doped).", "Measured: formation enthalpy -618 kJ/mol, or -1.6 eV/atom (hexagonal).", "Measured: formation enthalpy -147.6 kcal/mol (298 K)."], "notes_on_the_results": {"notes": ["Through its 6 I, Gd shares edges with 3 Gd.", "The strongest bonds, judged by their lengths, form layers, and the shortest contact between those is I–I at 4.23 Å.", "The formation energy is relative to ferromagnetic hcp Gd and solid I₂.", "Another structure of this formula, one built by analogy with a form of GdBr₃, in space group C2/m, lies 3 meV per atom above the crystal, which counts as a tie, and has nearly the same volume.", "The band gap is indirect, from Γ to the zone-boundary point k = (0, 0.5, 1). The least direct gap lies at Γ. Here k is in the reciprocal axes of the conventional cell."]}, "run_times": {"relaxation_and_ground_state": ["Our DFT code, r²SCAN+rVV10 single point, 9 runs (spin-polarised): from 6 s (8 atoms, 25 k-points) to 33 s (16 atoms, 16 k-points, light settings) on 4 vCPUs, summing to 2.4 min.", "Our DFT code, r²SCAN+rVV10 single point (16 atoms, 16 k-points, spin-polarised, light settings): 11 s on 16 vCPUs (AMD EPYC).", "Our DFT code, r²SCAN+rVV10 relaxation (8 atoms, 25 k-points, spin-polarised, 6 steps): 21 s on 4 vCPUs (Intel Xeon 6975P-C).", "Our DFT code, r²SCAN+rVV10 relaxation, 3 runs (8 atoms, spin-polarised): from 5 s (3×3×3 k-mesh, 2 steps) to 17 s (5×5×5 k-mesh, 4 steps) on 16 vCPUs (AMD EPYC), summing to 29 s.", "Our DFT code, r²SCAN+rVV10 single point with band energies, 2 runs (8 atoms, spin-polarised): 26 s (25 k-points, bands at 9 k-points) and 82 s (5×5×5 k-mesh, bands at 51 k-points) on 4 vCPUs (Intel Xeon Platinum 8488C).", "Our DFT code, r²SCAN+rVV10 single point with band energies (8 atoms, 5×5×5 k-mesh, bands at 25 k-points, spin-polarised): 15 s on 16 vCPUs (AMD EPYC).", "Our DFT code, r²SCAN+rVV10+SOC single point with band energies (8 atoms, 25 k-points, bands at 9 k-points): 6.0 min on 4 vCPUs (Intel Xeon 6975P-C).", "Our DFT code, r²SCAN+rVV10+SOC single point with band energies (8 atoms, 25 k-points, with a search for the band edges over many further k-points): 4.0 min on 16 vCPUs (AMD EPYC).", "Together these used 2.0 vCPU-hours."]}}